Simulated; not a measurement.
{"formula": "GeV2O4F2", "space_group": "Pnma", "property": "band gap", "method": {"name": "HSE06, without phonons or spin–orbit coupling", "program": "dft", "known_error": "In our tests on seven magnetic oxides of Ti or V, HSE06's gap was 0.9 to 2.2 eV wider than the measured one."}, "notes": ["Excitations within a partly filled d shell can absorb light far below this gap.", "The remaining notes are on the crystal's structure and ground state.", "r²SCAN+U can choose the wrong magnetic order, or give one to a crystal that really has none."], "structure": {"cell": {"a": 9.4, "b": 8.972, "c": 4.9}, "sites": [["Ge", "4c", 0.058, 0.25, 0.102], ["V", "8d", 0.1302, 0.5849, 0.4106], ["O", "4c", 0.2418, 0.25, 0.0528], ["O", "4c", 0.4662, 0.25, 0.7136], ["O", "8d", 0.0048, 0.0909, 0.2871], ["F", "8d", 0.2523, 0.5633, 0.0891]], "relaxed_in": "r²SCAN+U (U = 1 eV on V)", "starting_structure": "a measured one from the Crystallography Open Database"}, "values": {"band_gap_eV": 3.14, "gap_type": "direct", "valence_top_at": "Γ", "conduction_bottom_at": "Γ", "least_direct_gap_eV": 3.14, "sizes_of_the_largest_moments_within_atomic_spheres_μB": {"V": 1.51}}, "ground_state": {"method": "r²SCAN+U", "program": "dft", "energy_above_hull_meV_per_atom": 0, "band_gap_eV": 1.48, "magnetic_order": "antiferromagnetic"}, "run_times": {"this_property": ["HSE06 single point (36 atoms, 45 k-points, spin-polarised): 3.0 min on 16 vCPUs (AMD EPYC)."]}}